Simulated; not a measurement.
{"formula": "CaTe2O5", "space_group": "P2_1/c", "property": "infrared spectrum", "method": {"name": "r²SCAN, from the harmonic vibrations at Γ and the Born charges", "program": "dft", "known_error": "In our tests of r²SCAN on 200 measured infrared and Raman lines of 41 crystals, half of the frequencies were within 1.6% and nine in ten within 7%, soft ones worst, but no intensity was compared with a measurement."}, "notes": ["By symmetry, the optical modes are 24Ag + 24Bg, seen in Raman spectra alone; and 23Au + 22Bu, seen in infrared spectra alone.", "Only a few kinds of bond are examined in naming a mode's motion, so it may also stretch others.", "The lines are at their harmonic, transverse frequencies. Stability away from Γ wasn't calculated. Intensities are areas, averaged over directions and for a mole of the formula as it's written. A relative one has the largest as 100, and is null where symmetry forbids the line. Brackets give the direction of the field that is absorbed. Only the main shares of the kinetic energy are given.", "The values leave out spin–orbit coupling.", "The remaining notes are on the crystal's structure and ground state.", "The gap in r²SCAN is typically 20 to 30% too narrow, by our tests."], "caution": "Some of these results are doubtful; see the notes after them.", "values": {"infrared_active_lines": 45, "strongest_line_cm-1": 649, "its_intensity_km_per_mol": 562, "total_intensity_km_per_mol": 5532, "highest_polar_longitudinal_frequency_cm-1": 796, "lines": [{"frequency_cm-1": 55, "symmetry": "Ag", "relative_intensity": null, "raman_active": true, "kinetic_energy": "Te 76%"}, {"frequency_cm-1": 56, "symmetry": "Bg", "relative_intensity": null, "raman_active": true, "kinetic_energy": "Te 70%, O 18%", "motion": "turns Te₄O₁₀ groups"}, {"frequency_cm-1": 56, "symmetry": "Au (∥ b)", "relative_intensity": 1, "raman_active": false, "kinetic_energy": "Te 85%", "motion": "bends Te₄O₁₀ groups"}, {"frequency_cm-1": 60, "symmetry": "Bu (⊥ b)", "relative_intensity": 9, "raman_active": false, "kinetic_energy": "Te 70%, O 19%", "motion": "shifts Te₄O₁₀ groups"}, {"frequency_cm-1": 64, "symmetry": "Ag", "relative_intensity": null, "raman_active": true, "kinetic_energy": "Te 58%, O 40%"}, {"frequency_cm-1": 64, "symmetry": "Au (∥ b)", "relative_intensity": 0, "raman_active": false, "kinetic_energy": "Te 57%, O 24%, Ca 19%", "motion": "bends Te₄O₁₀ groups"}, {"frequency_cm-1": 64, "symmetry": "Bu (⊥ b)", "relative_intensity": 1, "raman_active": false, "kinetic_energy": "Te 74%, O 25%", "motion": "bends Te₄O₁₀ groups"}, {"frequency_cm-1": 78, "symmetry": "Bg", "relative_intensity": null, "raman_active": true, "kinetic_energy": "Te 67%, O 26%", "motion": "bends Te₄O₁₀ groups"}, {"frequency_cm-1": 80, "symmetry": "Au (∥ b)", "relative_intensity": 4, "raman_active": false, "kinetic_energy": "Te 74%, O 24%", "motion": "shifts Te₄O₁₀ groups"}, {"frequency_cm-1": 91, "symmetry": "Bg", "relative_intensity": null, "raman_active": true, "kinetic_energy": "O 64%, Te 29%", "motion": "turns Te₄O₁₀ groups"}, {"frequency_cm-1": 96, "symmetry": "Ag", "relative_intensity": null, "raman_active": true, "kinetic_energy": "O 47%, Te 44%", "motion": "turns Te₄O₁₀ groups"}, {"frequency_cm-1": 101, "symmetry": "Bu (⊥ b)", "relative_intensity": 1, "raman_active": false, "kinetic_energy": "O 50%, Te 46%", "motion": "bends Te₄O₁₀ groups"}, {"frequency_cm-1": 104, "symmetry": "Au (∥ b)", "relative_intensity": 0, "raman_active": false, "kinetic_energy": "Te 59%, O 37%"}, {"frequency_cm-1": 113, "symmetry": "Bg", "relative_intensity": null, "raman_active": true, "kinetic_energy": "Te 45%, O 35%, Ca 20%"}, {"frequency_cm-1": 114, "symmetry": "Ag", "relative_intensity": null, "raman_active": true, "kinetic_energy": "O 55%, Te 38%", "motion": "bends Te₄O₁₀ groups"}, {"frequency_cm-1": 123, "symmetry": "Au (∥ b)", "relative_intensity": 0, "raman_active": false, "kinetic_energy": "O 62%, Ca 25%", "motion": "bends Te₄O₁₀ groups"}, {"frequency_cm-1": 126, "symmetry": "Bg", "relative_intensity": null, "raman_active": true, "kinetic_energy": "O 54%, Te 42%", "motion": "bends Te₄O₁₀ groups"}, {"frequency_cm-1": 132, "symmetry": "Bu (⊥ b)", "relative_intensity": 5, "raman_active": false, "kinetic_energy": "O 57%, Te 38%", "motion": "bends Te₄O₁₀ groups"}, {"frequency_cm-1": 133, "symmetry": "Au (∥ b)", "relative_intensity": 8, "raman_active": false, "kinetic_energy": "Te 66%, O 32%", "motion": "bends Te₄O₁₀ groups"}, {"frequency_cm-1": 138, "symmetry": "Ag", "relative_intensity": null, "raman_active": true, "kinetic_energy": "Ca 37%, O 35%, Te 28%"}, {"frequency_cm-1": 140, "symmetry": "Bg", "relative_intensity": null, "raman_active": true, "kinetic_energy": "Te 61%, O 28%"}, {"frequency_cm-1": 145, "symmetry": "Ag", "relative_intensity": null, "raman_active": true, "kinetic_energy": "Te 64%, Ca 20%, O 17%", "motion": "bends Te₄O₁₀ groups"}, {"frequency_cm-1": 146, "symmetry": "Bu (⊥ b)", "relative_intensity": 13, "raman_active": false, "kinetic_energy": "O 55%, Te 39%", "motion": "bends Te₄O₁₀ groups"}, {"frequency_cm-1": 149, "symmetry": "Bg", "relative_intensity": null, "raman_active": true, "kinetic_energy": "Te 54%, O 42%", "motion": "bends Te₄O₁₀ groups"}, {"frequency_cm-1": 156, "symmetry": "Ag", "relative_intensity": null, "raman_active": true, "kinetic_energy": "O 56%, Te 37%", "motion": "bends Te₄O₁₀ groups"}, {"frequency_cm-1": 159, "symmetry": "Au (∥ b)", "relative_intensity": 8, "raman_active": false, "kinetic_energy": "O 70%, Te 19%", "motion": "bends Te₄O₁₀ groups"}, {"frequency_cm-1": 161, "symmetry": "Bu (⊥ b)", "relative_intensity": 4, "raman_active": false, "kinetic_energy": "Ca 55%, O 33%"}, {"frequency_cm-1": 162, "symmetry": "Ag", "relative_intensity": null, "raman_active": true, "kinetic_energy": "Te 51%, Ca 26%, O 23%", "motion": "bends Te₄O₁₀ groups"}, {"frequency_cm-1": 177, "symmetry": "Bg", "relative_intensity": null, "raman_active": true, "kinetic_energy": "O 40%, Te 36%, Ca 24%", "motion": "bends Te₄O₁₀ groups"}, {"frequency_cm-1": 178, "symmetry": "Bu (⊥ b)", "relative_intensity": 30, "raman_active": false, "kinetic_energy": "O 68%, Te 29%", "motion": "bends Te₄O₁₀ groups"}, {"frequency_cm-1": 180, "symmetry": "Au (∥ b)", "relative_intensity": 2, "raman_active": false, "kinetic_energy": "O 68%, Ca 21%", "motion": "bends Te₄O₁₀ groups"}, {"frequency_cm-1": 194, "symmetry": "Au (∥ b)", "relative_intensity": 5, "raman_active": false, "kinetic_energy": "Ca 68%, Te 20%"}, {"frequency_cm-1": 195, "symmetry": "Ag", "relative_intensity": null, "raman_active": true, "kinetic_energy": "Te 60%, O 36%", "motion": "bends Te₄O₁₀ groups"}, {"frequency_cm-1": 203, "symmetry": "Bg", "relative_intensity": null, "raman_active": true, "kinetic_energy": "Te 57%, O 30%", "motion": "bends Te₄O₁₀ groups"}, {"frequency_cm-1": 204, "symmetry": "Ag", "relative_intensity": null, "raman_active": true, "kinetic_energy": "O 66%, Te 23%", "motion": "bends Te₄O₁₀ groups"}, {"frequency_cm-1": 207, "symmetry": "Bu (⊥ b)", "relative_intensity": 27, "raman_active": false, "kinetic_energy": "Ca 57%, O 26%, Te 17%"}, {"frequency_cm-1": 219, "symmetry": "Bg", "relative_intensity": null, "raman_active": true, "kinetic_energy": "O 53%, Ca 33%", "motion": "bends Te₄O₁₀ groups"}, {"frequency_cm-1": 224, "symmetry": "Au (∥ b)", "relative_intensity": 2, "raman_active": false, "kinetic_energy": "Ca 45%, O 40%"}, {"frequency_cm-1": 227, "symmetry": "Bu (⊥ b)", "relative_intensity": 4, "raman_active": false, "kinetic_energy": "O 52%, Ca 30%, Te 19%", "motion": "bends Te₄O₁₀ groups"}, {"frequency_cm-1": 227, "symmetry": "Ag", "relative_intensity": null, "raman_active": true, "kinetic_energy": "Ca 63%, Te 26%"}, {"frequency_cm-1": 238, "symmetry": "Bg", "relative_intensity": null, "raman_active": true, "kinetic_energy": "Ca 61%, O 24%, Te 15%"}, {"frequency_cm-1": 244, "symmetry": "Au (∥ b)", "relative_intensity": 4, "raman_active": false, "kinetic_energy": "Ca 59%, O 35%"}, {"frequency_cm-1": 256, "symmetry": "Bu (⊥ b)", "relative_intensity": 76, "raman_active": false, "kinetic_energy": "Ca 64%, O 19%, Te 17%"}, {"frequency_cm-1": 257, "symmetry": "Ag", "relative_intensity": null, "raman_active": true, "kinetic_energy": "O 60%, Ca 28%", "motion": "bends Te₄O₁₀ groups"}, {"frequency_cm-1": 273, "symmetry": "Bg", "relative_intensity": null, "raman_active": true, "kinetic_energy": "Ca 59%, O 27%"}, {"frequency_cm-1": 280, "symmetry": "Ag", "relative_intensity": null, "raman_active": true, "kinetic_energy": "Ca 53%, O 41%"}, {"frequency_cm-1": 297, "symmetry": "Bu (⊥ b)", "relative_intensity": 6, "raman_active": false, "kinetic_energy": "O 83%", "motion": "bends Te₄O₁₀ groups"}, {"frequency_cm-1": 299, "symmetry": "Au (∥ b)", "relative_intensity": 0, "raman_active": false, "kinetic_energy": "O 87%", "motion": "bends Te₄O₁₀ groups"}, {"frequency_cm-1": 300, "symmetry": "Ag", "relative_intensity": null, "raman_active": true, "kinetic_energy": "O 78%", "motion": "bends Te₄O₁₀ groups"}, {"frequency_cm-1": 311, "symmetry": "Bu (⊥ b)", "relative_intensity": 69, "raman_active": false, "kinetic_energy": "O 83%", "motion": "bends Te₄O₁₀ groups"}, {"frequency_cm-1": 313, "symmetry": "Bg", "relative_intensity": null, "raman_active": true, "kinetic_energy": "O 76%", "motion": "bends Te₄O₁₀ groups"}, {"frequency_cm-1": 315, "symmetry": "Bg", "relative_intensity": null, "raman_active": true, "kinetic_energy": "O 67%, Ca 19%", "motion": "bends Te₄O₁₀ groups"}, {"frequency_cm-1": 320, "symmetry": "Au (∥ b)", "relative_intensity": 4, "raman_active": false, "kinetic_energy": "O 92%", "motion": "bends Te₄O₁₀ groups"}, {"frequency_cm-1": 324, "symmetry": "Ag", "relative_intensity": null, "raman_active": true, "kinetic_energy": "O 89%", "motion": "bends Te₄O₁₀ groups"}, {"frequency_cm-1": 326, "symmetry": "Bu (⊥ b)", "relative_intensity": 98, "raman_active": false, "kinetic_energy": "O 77%, Ca 15%", "motion": "bends Te₄O₁₀ groups"}, {"frequency_cm-1": 342, "symmetry": "Bg", "relative_intensity": null, "raman_active": true, "kinetic_energy": "O 91%", "motion": "bends Te₄O₁₀ groups"}, {"frequency_cm-1": 351, "symmetry": "Au (∥ b)", "relative_intensity": 41, "raman_active": false, "kinetic_energy": "O 71%, Te 19%", "motion": "bends Te₄O₁₀ groups"}, {"frequency_cm-1": 370, "symmetry": "Bu (⊥ b)", "relative_intensity": 55, "raman_active": false, "kinetic_energy": "O 79%"}, {"frequency_cm-1": 372, "symmetry": "Au (∥ b)", "relative_intensity": 3, "raman_active": false, "kinetic_energy": "O 83%", "motion": "bends Te₄O₁₀ groups"}, {"frequency_cm-1": 385, "symmetry": "Ag", "relative_intensity": null, "raman_active": true, "kinetic_energy": "O 90%", "motion": "bends Te₄O₁₀ groups"}, {"frequency_cm-1": 392, "symmetry": "Bg", "relative_intensity": null, "raman_active": true, "kinetic_energy": "O 87%"}, {"frequency_cm-1": 408, "symmetry": "Au (∥ b)", "relative_intensity": 6, "raman_active": false, "kinetic_energy": "O 95%", "motion": "bends Te₄O₁₀ groups"}, {"frequency_cm-1": 408, "symmetry": "Bu (⊥ b)", "relative_intensity": 25, "raman_active": false, "kinetic_energy": "O 82%", "motion": "bends Te₄O₁₀ groups"}, {"frequency_cm-1": 408, "symmetry": "Bg", "relative_intensity": null, "raman_active": true, "kinetic_energy": "O 98%", "motion": "bends Te₄O₁₀ groups"}, {"frequency_cm-1": 416, "symmetry": "Ag", "relative_intensity": null, "raman_active": true, "kinetic_energy": "O 95%", "motion": "bends Te₄O₁₀ groups"}, {"frequency_cm-1": 424, "symmetry": "Ag", "relative_intensity": null, "raman_active": true, "kinetic_energy": "O 87%", "motion": "stretches Te–O"}, {"frequency_cm-1": 427, "symmetry": "Bu (⊥ b)", "relative_intensity": 10, "raman_active": false, "kinetic_energy": "O 95%", "motion": "bends Te₄O₁₀ groups"}, {"frequency_cm-1": 434, "symmetry": "Au (∥ b)", "relative_intensity": 43, "raman_active": false, "kinetic_energy": "O 83%", "motion": "bends Te₄O₁₀ groups"}, {"frequency_cm-1": 440, "symmetry": "Bg", "relative_intensity": null, "raman_active": true, "kinetic_energy": "O 88%", "motion": "bends Te₄O₁₀ groups"}, {"frequency_cm-1": 487, "symmetry": "Au (∥ b)", "relative_intensity": 24, "raman_active": false, "kinetic_energy": "O 96%", "motion": "stretches Te–O"}, {"frequency_cm-1": 504, "symmetry": "Bu (⊥ b)", "relative_intensity": 20, "raman_active": false, "kinetic_energy": "O 96%", "motion": "stretches Te–O"}, {"frequency_cm-1": 515, "symmetry": "Ag", "relative_intensity": null, "raman_active": true, "kinetic_energy": "O 97%", "motion": "stretches Te–O"}, {"frequency_cm-1": 521, "symmetry": "Bg", "relative_intensity": null, "raman_active": true, "kinetic_energy": "O 94%", "motion": "stretches Te–O"}, {"frequency_cm-1": 562, "symmetry": "Au (∥ b)", "relative_intensity": 0, "raman_active": false, "kinetic_energy": "O 96%", "motion": "stretches Te–O antisymmetrically"}, {"frequency_cm-1": 566, "symmetry": "Bu (⊥ b)", "relative_intensity": 96, "raman_active": false, "kinetic_energy": "O 97%", "motion": "stretches Te–O antisymmetrically"}, {"frequency_cm-1": 581, "symmetry": "Ag", "relative_intensity": null, "raman_active": true, "kinetic_energy": "O 96%", "motion": "stretches Te–O"}, {"frequency_cm-1": 616, "symmetry": "Bg", "relative_intensity": null, "raman_active": true, "kinetic_energy": "O 93%", "motion": "stretches Te–O"}, {"frequency_cm-1": 649, "symmetry": "Bu (⊥ b)", "relative_intensity": 100, "raman_active": false, "kinetic_energy": "O 88%", "motion": "stretches Te–O"}, {"frequency_cm-1": 650, "symmetry": "Bg", "relative_intensity": null, "raman_active": true, "kinetic_energy": "O 94%", "motion": "stretches Te–O"}, {"frequency_cm-1": 652, "symmetry": "Ag", "relative_intensity": null, "raman_active": true, "kinetic_energy": "O 94%", "motion": "stretches Te–O"}, {"frequency_cm-1": 675, "symmetry": "Au (∥ b)", "relative_intensity": 27, "raman_active": false, "kinetic_energy": "O 88%", "motion": "stretches Te–O"}, {"frequency_cm-1": 701, "symmetry": "Bu (⊥ b)", "relative_intensity": 24, "raman_active": false, "kinetic_energy": "O 90%", "motion": "stretches Te–O"}, {"frequency_cm-1": 705, "symmetry": "Bg", "relative_intensity": null, "raman_active": true, "kinetic_energy": "O 92%", "motion": "stretches Te–O"}, {"frequency_cm-1": 717, "symmetry": "Au (∥ b)", "relative_intensity": 24, "raman_active": false, "kinetic_energy": "O 92%", "motion": "stretches Te–O"}, {"frequency_cm-1": 718, "symmetry": "Ag", "relative_intensity": null, "raman_active": true, "kinetic_energy": "O 90%", "motion": "stretches Te–O antisymmetrically"}, {"frequency_cm-1": 720, "symmetry": "Ag", "relative_intensity": null, "raman_active": true, "kinetic_energy": "O 90%", "motion": "stretches Te–O"}, {"frequency_cm-1": 726, "symmetry": "Bu (⊥ b)", "relative_intensity": 47, "raman_active": false, "kinetic_energy": "O 90%", "motion": "stretches Te–O"}, {"frequency_cm-1": 733, "symmetry": "Au (∥ b)", "relative_intensity": 30, "raman_active": false, "kinetic_energy": "O 89%", "motion": "stretches Te–O antisymmetrically"}, {"frequency_cm-1": 752, "symmetry": "Bg", "relative_intensity": null, "raman_active": true, "kinetic_energy": "O 90%", "motion": "stretches Te–O"}, {"frequency_cm-1": 779, "symmetry": "Bu (⊥ b)", "relative_intensity": 20, "raman_active": false, "kinetic_energy": "O 92%", "motion": "stretches Te–O"}, {"frequency_cm-1": 782, "symmetry": "Au (∥ b)", "relative_intensity": 7, "raman_active": false, "kinetic_energy": "O 91%", "motion": "stretches Te–O"}, {"frequency_cm-1": 795, "symmetry": "Bg", "relative_intensity": null, "raman_active": true, "kinetic_energy": "O 92%", "motion": "stretches Te–O"}, {"frequency_cm-1": 796, "symmetry": "Ag", "relative_intensity": null, "raman_active": true, "kinetic_energy": "O 92%", "motion": "stretches Te–O"}]}, "structure": {"cell": {"a": 9.469, "b": 5.735, "c": 11.093, "beta": 114.76}, "sites": [["Ca", "4e", 0.0221, 0.2012, 0.1396], ["Te", "4e", 0.2612, 0.6809, 0.2215], ["Te", "4e", 0.3492, 0.143, 0.4901], ["O", "4e", 0.1171, 0.6428, 0.5866], ["O", "4e", 0.1391, 0.511, 0.2855], ["O", "4e", 0.2043, 0.522, 0.8453], ["O", "4e", 0.2253, 0.0883, 0.5977], ["O", "4e", 0.4779, 0.6066, 0.0909]], "relaxed_in": "r²SCAN", "starting_structure": "a measured one from the Crystallography Open Database"}, "ground_state": {"method": "r²SCAN", "program": "dft", "energy_above_hull_meV_per_atom": 0, "magnetic_order": "none"}, "notes_on_the_results": {"notes": ["The second strongest line, at 326 cm⁻¹, is 98% as strong as the strongest, so a small error could make them change places.", "The Born charges, as means over directions and each element's atoms, are 2.64 for Ca, 3.52 for Te and −1.94 for O. A line's dipole needn't follow from the mean Born charges, since their principal values run from 2.01 to 5.56 for Te and from −4.19 to −0.84 for O."]}, "run_times": {"this_property": ["r²SCAN DFPT Γ-point phonons, permittivity and Born charges with their ground state (32 atoms, 16 k-points, further k-points of its own for the field's response): 2.4 min on 16 vCPUs (Intel Xeon)."]}}